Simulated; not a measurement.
{"property": "migration barrier of a dopant or an impurity", "host": "ZrO2", "host_structure": "tetragonal", "guest": "Na", "defect": "interstitial Na", "charge": 1, "unpaired_electrons": 0, "choice_of_charge": "Only this charge was tried. It needn't be the stable one at a given Fermi level.", "definition": "The highest point of the lowest path that was found on which the guest can travel without end in at least one direction, counted from the defect's lowest form (a form is a relaxed local minimum), at a fixed charge and spin. As for diffusion in equilibrium, the path needn't pass through that form, though a guest that starts there has to get out of it first. The guest may take a host atom's site while that atom stays beside it (within 3.3 Å for the lowest form, unless the path has a lower one, and about 4.7 Å on the way, or 0.3 Å more in the larger cell). It leaves out the energy to form the defect, and any trapping at others.", "method": "Plane-wave PAW DFT in our DFT code, on the host's r²SCAN lattice, with the supercell fixed and all atoms free. Forms were relaxed from many starts and joined by climbing-image elastic bands, in r²SCAN at 420 eV, in 96 sites with one mean-value k-point. The search then went on from its low forms and hops in 216 sites with the Γ point. In all it took 49 relaxations and 20 bands in r²SCAN. r²SCAN's barrier is from single points on the deciding structures, at 520 eV with one mean-value k-point. HSE06's adds to each of those the change from r²SCAN to HSE06 in the 216-site cell, where both relaxed the forms and the bands. That change is first tried in 96 sites, but this defect distorts too much of so small a cell. HSE06 had no search of its own. The barrier has no spin polarisation. Single points at 420 eV, with the searches' k-points, then tested the lowest form and the highest saddle against r²SCAN's triplet and, if that lay under 2.5 eV above, against a start with opposite spins. Warnings about magnetism can come from those. A charged cell has a uniform background, and no correction, which would nearly cancel in a barrier. There is no zero-point, thermal, spin–orbit or added dispersion term.", "known_errors": "Against measured barriers of interstitials, r²SCAN missed 13 in covalent semiconductors, mostly silicon, by 0.11 eV on average (at worst 0.75 too low); 5 of H, Li and He in TiO₂, SnO₂ and In₂O₃ by 0.42 eV on average (at worst 1.15 too low); and 10 loosely measured ones, most in nitrides, by 0.43 eV on average (at worst 1.15 too low). HSE06 did about as well. None was of a halogen or in HfO₂, ZrO₂ or Al₂O₃, and a measured barrier can include trapping or be along a harder direction. The search can miss a lower form or path. A second one, with other random starts and twice the effort, moved 3 of 97 barriers by over 0.1 eV. VASP, on the same structures, came within 0.02 eV of 18 r²SCAN barriers of closed-shell defects in hosts with a gap, on average, and 0.11 at worst.", "doubts": ["Some of these results are doubtful; see the notes after them."], "migration_barrier_eV": {"r2SCAN": 2.81, "HSE06": 2.54}, "r2SCAN_barrier_is_for_travel": "in all three dimensions", "directions": {"about": "These are r²SCAN's as relaxed, and those by extent count from form A. Directions and planes are in the conventional cell, and stand for their equivalents, which together may span more dimensions than one path does. All but the lowest had a lighter search, and so are upper bounds.", "r2SCAN_barriers_by_extent_of_travel_eV": {"in all three dimensions": 2.8}}, "path": {"about": "Structures and energies here are r²SCAN's as relaxed, before the final single points, and energies count from form A. A letter stands for all of a form's copies by symmetry, and a hop may be taken either way. Up to five of the lowest forms are listed, with those on the path. Other atoms than those named may lie well off their sites.", "forms": {"A": {"r2SCAN_energy_eV": 0.0, "is": "Na between the sites. Nearest to the guest are 4 O at 2.16 Å and 4 O at 2.38 Å."}, "B": {"r2SCAN_energy_eV": 2.42, "is": "Na 0.8 Å from a site of Zr, with a displaced Zr atom 2.6 Å from it. Nearest to the guest are 4 O at 2.13 to 2.27 Å, 2 O at 2.52 Å and 1 Zr at 2.59 Å."}}, "hops": [{"hop": 1, "between": ["A", "A"], "largest_moves": "Na by 3.6 Å", "r2SCAN_energies_along_it_eV": [0.0, 0.18, 0.67, 2.04, 2.8, 2.32, 1.09, 0.43, 0.1, 0.0], "is_the_highest": true}], "a_sequence_of_hops_that_repeats": [1], "at_the_highest_saddle": "Nearest to the guest are 2 O at 1.98 Å, 2 O at 2.26 Å and 2 Zr at 2.40 Å."}, "r2SCAN_as_relaxed_by_sites_in_the_supercell_eV": {"96": 2.56, "216": 2.8, "96, for the larger cell's form and saddle": 2.56}, "structures": {"about": "The cells are the host's r²SCAN ones. The atoms are those within 4.5 Å of the guest, in Å from it, as r²SCAN relaxed them. The saddle needn't lie beside the lowest form.", "space_group": "P4_2/nmc (137)", "conventional_cell_ang": [[3.601, 0.0, 0.0], [0.0, 3.601, 0.0], [0.0, 0.0, 5.227]], "supercell_ang": [[10.803, 0.0, 10.454], [0.0, 10.803, 10.454], [-10.803, 0.0, 10.454]], "lowest_form": ["Na 0.00 0.00 0.00", "O -1.93 0.00 -0.96", "O 1.94 0.00 -0.96", "O 0.00 1.94 0.96", "O 0.00 -1.94 0.96", "O -1.73 0.00 1.63", "O 1.73 0.00 1.63", "O 0.00 -1.73 -1.63", "O 0.00 1.73 -1.63", "Zr -1.91 -1.91 0.00", "Zr 1.91 -1.91 0.00", "Zr 1.91 1.91 0.00", "Zr -1.91 1.91 0.00", "Zr 0.00 0.00 2.80", "Zr 0.00 0.00 -2.80", "O 0.00 -1.84 3.66", "O 0.00 1.84 3.66", "O 1.84 0.00 -3.66", "O -1.84 0.00 -3.67", "O -3.63 1.79 1.06", "O 3.63 -1.79 1.06", "O 1.79 3.63 -1.06", "O -1.79 -3.63 -1.06", "O -3.64 -1.79 1.06", "O 3.64 1.79 1.06", "O 1.79 -3.64 -1.06", "O -1.79 3.64 -1.06", "O 1.84 3.60 1.57", "O -1.84 3.60 1.57", "O 3.60 1.84 -1.57", "O -3.60 -1.84 -1.57", "O 3.60 -1.84 -1.57", "O -1.84 -3.60 1.57", "O 1.84 -3.60 1.57", "O -3.60 1.84 -1.57", "Zr 0.00 -3.59 2.55", "Zr 0.00 3.59 2.55", "Zr -3.59 0.00 -2.55", "Zr 3.59 0.00 -2.55", "Zr 3.58 0.00 2.61", "Zr -3.58 0.00 2.61", "Zr 0.00 -3.58 -2.61", "Zr 0.00 3.58 -2.61"], "highest_saddle": ["Na 0.00 0.00 0.00", "O 0.89 -1.62 -0.71", "O -0.89 1.62 0.71", "O 0.78 -0.76 1.99", "O -0.78 0.76 -1.99", "Zr -1.03 -1.36 -1.68", "Zr 1.03 1.36 1.68", "O -2.53 -0.75 -0.31", "O 2.53 0.75 0.31", "O -1.01 -2.84 0.15", "O 1.01 2.84 -0.15", "Zr 0.91 -2.68 1.22", "Zr -0.91 2.68 -1.22", "Zr 2.78 -1.06 -1.29", "Zr -2.78 1.06 1.29", "O 0.55 -1.10 -3.13", "O -0.55 1.10 3.13", "O -2.46 -0.70 2.32", "O 2.46 0.70 -2.32", "Zr -2.65 -2.53 1.38", "Zr 2.65 2.53 -1.38", "O -2.79 2.77 -0.28", "O 2.79 -2.76 0.28", "O -0.84 -2.63 2.84", "O 0.84 2.63 -2.84", "Zr -0.86 -0.81 3.91", "Zr 0.87 0.81 -3.91", "O -2.69 -1.02 -2.96", "O 2.69 1.02 2.96", "O -1.14 -3.12 -2.56", "O 1.14 3.12 2.56"]}, "notes_on_the_results": {"doubts": ["With this defect the whole of the smaller supercell can distort from the tetragonal structure, and fall in r²SCAN by 0.2 eV. The barrier is for a host that doesn't, and since the search sets aside any path on which it does, a lower one is likelier than usual."]}, "warnings_in_any_run_including_those_set_aside": {"cutoff_below_recommended": "The cutoff of 420 eV is below the recommended 500 eV.", "neb_end_point": "The first end point is at least 0.189 eV higher than another geometry on the same side of the energy maximum, so the barrier from this end point is underestimated.", "lost_moment": "An atom or the cell lost its initial magnetic moment."}, "run_times": ["a first look at one charge, with several r²SCAN relaxations side by side, in our DFT code (97 atoms): 225 s on 16 vCPUs (AMD EPYC).", "a stretch of the search, which is many r²SCAN relaxations and elastic bands, in our DFT code, 2 runs (97 to 217 atoms): 1,072 to 2,279 s each on 16 vCPUs (AMD EPYC).", "r²SCAN single point, in our DFT code, 2 runs (97 atoms): 24 to 25 s each on 16 vCPUs (AMD EPYC).", "r²SCAN single point, at the higher cutoff and on the finer mesh, in our DFT code, 2 runs (217 atoms): 58 to 72 s each on 16 vCPUs (AMD EPYC).", "relaxations in r²SCAN and then in HSE06, in our DFT code (97 atoms): 101 s on 16 vCPUs (AMD EPYC).", "elastic bands in r²SCAN and then in HSE06, with their ends' relaxations, in our DFT code (97 atoms): 800 s on 16 vCPUs (AMD EPYC).", "HSE06 single point, in our DFT code (97 atoms): 66 s on 16 vCPUs (AMD EPYC).", "r²SCAN single points that test a closed shell against spin-polarised states, in our DFT code, 3 runs (97 to 217 atoms): 60 to 130 s each on 16 vCPUs (AMD EPYC).", "relaxations in r²SCAN and then in HSE06, in the larger supercell, in our DFT code (217 atoms): 164 s on 16 vCPUs (Intel Xeon).", "elastic bands in r²SCAN and then in HSE06, with their ends' relaxations, in the larger supercell, in our DFT code (217 atoms): 925 s on 16 vCPUs (Intel Xeon).", "HSE06 single point, in the larger supercell, in our DFT code (217 atoms): 317 s on 16 vCPUs (Intel Xeon)."]}